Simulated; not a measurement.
{"material": "amorphous SiO₂/largely crystalline HfO₂ with an oxide layer of C, at 3.6×10¹⁴ cations/cm²", "family": "thinner and thicker dipole layers between amorphous silica and largely crystalline hafnia", "design": {"dopant": "C", "codopant": null, "share": 50, "cations": 4}, "added_cations_1e14_per_cm2": {"C": 3.63}, "method": "Learned potentials made this structure. NEP89 quenched the two films, and PET-MAD relaxed them, and then, with every mass set to 25 u, melted the middle of the stack at 5000 K, held it at 3200 K for 4.5 ps, cooled it to 1400 K in 9 ps and then to 100 K, and relaxed it. r²SCAN at 500 eV (PAW, Γ point, dipole correction) then relaxed it for up to 12 steps, towards 0.12 eV/Å. Atoms tagged 0 stayed where the potentials put them, and those tagged 2 moved as one body. The undoped stacks' and crystalline oxides' values were calculated beforehand in the DFT code, with the same PAW files. A threshold shift is the vacuum step of a blank, which is the same stack with a layer of HfO₂, less this stack's. In trials with C alone, at eight cations a cell, no chain of bonds joined the silica to the hafnia in 12 of 16 cells. The shift of such a cell is that of two separate faces with the oxide between them, and not of a bonded gate stack. About half of the carbon was free CO₂. The blank's layer has as many cations as this one. What HSE06 adds to the blank is taken from a blank with eight. No cell was tested for whether bonds still join the silica to the hafnia.", "check_against_measurements": "At this dose the method failed its check. With La, Al and Y, mean shifts from the blank were 0.165 V off, where predicting no shift gives 0.166, though the three came out in the measured order. From the stack with no layer, which wasn't the check's zero, they were 0.05 V off. The measured values were interpolated or scaled from other doses, and the other elements and quantities are unchecked at this one. No measured shift was compared for C.", "limits": "There is no silicon channel, gate metal or fixed charge, and the layer was put at the interface by hand. The potentials have no explicit long-range electrostatics. PET-MAD's energies favour large dipoles more than r²SCAN's do, so it probably exaggerates differences between layers. The slab's free faces can set its gap. The melt's height is fixed by an assumed volume for each oxide, which the added thickness mostly repeats.", "note": "This is one small glass. Its step scatters from glass to glass by 0.6 to 1.2 V, depending on the layer, so only the mean of many is a prediction. A state's shares are as the DFT code divides it among the atoms, and another division would give other shares.", "zero_of_the_shifts": "The blank only adds HfO₂ to HfO₂, which should shift nothing, yet its vacuum step lies 0.21 ± 0.05 V from that of the stack with no layer, for an unknown cause. So the zero of these shifts is unsure by about that much, and those from the blank were mostly more negative than the measured ones.", "r2SCAN": {"vacuum_step_hafnia_less_silica_eV": -1.642, "slab_gap_eV": 4.3, "highest_filled_state_shares": {"O": 0.94, "Si": 0.01, "Hf": 0.04, "C": 0.0}, "lowest_empty_state_shares": {"O": 0.4, "Si": 0.0, "Hf": 0.6, "C": 0.0}, "threshold_shift_V": 0.046, "largest_force_left_eV_per_angstrom": 0.097, "dopants": {"C": {"effective_coordination_number": 2.63, "oxygen_bond_angstrom": 1.246, "share_of_its_oxygens_on_Si": 0.09, "share_of_its_oxygens_on_Hf": 0.73}}, "Si_O_Si_bridges": 45, "oxygens_on_one_Si": 6, "O_O_bonds": 0}, "structure_from_the_learned_potentials": {"cell_angstrom": [10.5, 10.5, 28.0], "elements": "O O Si O O O O O O Si Si O Si Si Si O O O Si O O O Si O O O Si Si O O Si O O O Si O Si O O Si O O O O O Si O Si O Si Si O O Si Si Si O O O O O Si O O O O Si Si O O O O Hf O O Hf Hf O O Hf O O O Hf O O O O O O O O O Hf O O O Hf Hf O O Hf O Hf O O Hf O Hf O Hf O O O Hf O Hf Hf O O O O O Hf Hf O Hf Hf Hf Hf O O O O O O Hf O O O O Hf O O O O C O C O C O O O C O", "tags": "011110111000001011111011111000010110111000100010011000110110111011010101211221211111222112112222112221111222212121111222221121121111112211222222111111111111", "positions_angstrom": [[4.499, 5.243, 7.894], [3.57, 3.867, 10.401], [5.748, 3.929, 13.231], [6.032, 6.164, 15.295], [7.425, 0.518, 11.876], [5.368, 9.921, 7.724], [7.126, 4.756, 13.323], [1.059, 2.583, 11.483], [0.084, 6.892, 9.746], [0.792, 3.009, 8.544], [7.914, 2.068, 6.27], [8.447, 5.785, 8.403], [2.76, 0.124, 5.53], [0.438, 2.083, 5.76], [8.95, 6.726, 9.649], [2.792, 8.955, 5.116], [3.83, 7.432, 13.02], [8.44, 8.303, 9.92], [2.707, 8.561, 13.375], [8.339, 6.311, 11.141], [0.06, 4.767, 10.973], [0.823, 3.657, 5.375], [6.419, 9.953, 12.55], [6.367, 1.454, 9.705], [9.618, 8.332, 12.446], [8.578, 2.736, 11.365], [2.552, 2.585, 10.687], [3.788, 9.513, 7.917], [1.086, 4.467, 7.826], [6.609, 2.054, 5.265], [2.963, 7.455, 5.947], [5.036, 9.929, 11.734], [4.731, 3.863, 5.64], [5.439, 3.363, 14.776], [3.8, 5.232, 9.43], [4.02, 1.155, 5.111], [3.762, 6.112, 12.06], [1.295, 7.996, 13.884], [7.039, 8.46, 12.367], [8.201, 5.135, 6.946], [9.337, 1.757, 5.517], [6.716, 5.608, 6.377], [2.102, 2.377, 9.178], [8.079, 3.522, 6.974], [2.84, 0.066, 7.149], [6.01, 0.874, 8.139], [2.3, 5.827, 9.327], [5.057, 2.26, 5.798], [9.622, 5.495, 6.176], [10.092, 3.212, 10.952], [7.098, 1.934, 11.16], [3.342, 8.028, 7.424], [1.396, 0.926, 5.07], [5.08, 5.308, 6.365], [3.601, 10.212, 11.07], [10.161, 7.876, 13.922], [7.493, 1.018, 7.461], [3.381, 1.312, 11.172], [4.445, 4.866, 12.859], [1.676, 6.366, 5.964], [4.506, 6.198, 10.576], [8.324, 7.921, 11.551], [9.949, 2.902, 9.368], [4.261, 6.503, 5.566], [3.518, 9.674, 9.537], [3.445, 9.407, 14.633], [0.707, 5.04, 6.313], [1.147, 5.898, 10.48], [0.707, 1.94, 7.342], [2.116, 6.046, 11.804], [5.08, 1.998, 7.41], [6.015, 2.784, 12.064], [9.07, 4.656, 21.392], [5.5, 0.021, 19.192], [0.058, 10.357, 17.23], [3.818, 2.069, 22.497], [7.318, 2.07, 22.499], [5.583, 4.842, 19.303], [5.567, 6.018, 22.872], [9.365, 8.881, 17.082], [9.024, 7.335, 18.51], [7.589, 9.892, 17.142], [3.894, 2.419, 17.469], [5.99, 10.333, 16.014], [0.314, 8.793, 21.116], [9.071, 3.214, 22.921], [3.818, 8.792, 21.113], [2.706, 2.437, 13.642], [8.847, 2.108, 18.643], [3.822, 6.07, 20.913], [0.426, 5.011, 17.357], [2.136, 4.914, 19.284], [7.312, 8.791, 21.114], [9.063, 9.905, 21.399], [7.316, 6.072, 20.913], [9.064, 0.77, 22.871], [2.106, 7.4, 19.115], [0.211, 6.273, 18.856], [5.566, 9.908, 21.402], [7.322, 3.542, 21.105], [2.067, 3.211, 22.915], [0.317, 0.989, 18.763], [2.104, 2.173, 19.174], [5.464, 3.554, 16.746], [9.106, 4.882, 19.237], [0.318, 6.072, 20.912], [5.571, 4.658, 21.39], [5.567, 0.773, 22.878], [0.315, 7.315, 22.502], [9.062, 10.097, 19.304], [3.816, 7.316, 22.502], [0.495, 2.504, 17.348], [9.062, 8.46, 22.926], [5.788, 8.286, 15.898], [9.348, 3.671, 17.432], [0.869, 7.794, 17.357], [7.258, 6.08, 18.742], [0.316, 2.069, 22.496], [2.066, 6.016, 22.868], [3.82, 3.54, 21.103], [2.066, 0.77, 22.869], [0.314, 0.821, 20.912], [7.237, 4.586, 17.262], [7.426, 0.698, 18.763], [7.313, 7.316, 22.503], [2.053, 10.173, 19.204], [2.179, 3.623, 17.754], [2.066, 9.903, 21.397], [8.085, 5.367, 14.895], [4.064, 6.228, 18.766], [5.721, 7.286, 18.57], [6.367, 1.649, 17.057], [3.917, 4.913, 17.228], [3.142, 7.711, 17.217], [3.824, 0.821, 20.914], [2.066, 8.459, 22.924], [3.617, 0.815, 18.782], [3.983, 10.355, 16.58], [7.314, 0.822, 20.915], [0.318, 3.541, 21.101], [5.563, 8.463, 22.931], [2.07, 4.655, 21.39], [9.067, 6.018, 22.87], [5.569, 3.216, 22.916], [8.975, 3.765, 15.514], [9.608, 6.37, 14.186], [2.378, 3.103, 14.511], [9.592, 8.77, 15.132], [2.068, 7.729, 17.838], [2.059, 3.801, 15.392], [6.451, 7.222, 15.85], [6.255, 10.396, 14.104], [2.517, 9.484, 12.049], [7.678, 7.13, 16.344], [3.052, 10.26, 15.585], [2.059, 0.426, 15.576]]}, "structure_after_r2SCAN": {"cell_angstrom": [10.5, 10.5, 28.0], "elements": "O O Si O O O O O O Si Si O Si Si Si O O O Si O O O Si O O O Si Si O O Si O O O Si O Si O O Si O O O O O Si O Si O Si Si O O Si Si Si O O O O O Si O O O O Si Si O O O O Hf O O Hf Hf O O Hf O O O Hf O O O O O O O O O Hf O O O Hf Hf O O Hf O Hf O O Hf O Hf O Hf O O O Hf O Hf Hf O O O O O Hf Hf O Hf Hf Hf Hf O O O O O O Hf O O O O Hf O O O O C O C O C O O O C O", "tags": "011110111000001011111011111000010110111000100010011000110110111011010101211221211111222112112222112221111222212121111222221121121111112211222222111111111111", "positions_angstrom": [[4.499, 5.243, 7.894], [3.639, 3.821, 10.378], [5.828, 3.906, 13.122], [6.154, 6.187, 15.067], [7.492, 0.444, 11.743], [5.368, 9.921, 7.724], [7.189, 4.759, 13.108], [1.135, 2.58, 11.497], [0.117, 6.847, 9.721], [0.792, 3.009, 8.544], [7.914, 2.068, 6.27], [8.447, 5.785, 8.403], [2.76, 0.124, 5.53], [0.438, 2.083, 5.76], [8.984, 6.718, 9.615], [2.792, 8.955, 5.116], [3.889, 7.387, 12.956], [8.476, 8.294, 9.86], [2.736, 8.484, 13.282], [8.357, 6.302, 11.09], [0.083, 4.75, 11.005], [0.823, 3.657, 5.375], [6.458, 9.922, 12.431], [6.383, 1.466, 9.679], [9.696, 8.291, 12.314], [8.635, 2.689, 11.392], [2.601, 2.558, 10.654], [3.788, 9.513, 7.917], [1.086, 4.467, 7.826], [6.609, 2.054, 5.265], [2.963, 7.455, 5.947], [5.07, 9.871, 11.638], [4.731, 3.863, 5.64], [5.637, 3.376, 14.682], [3.829, 5.195, 9.419], [4.02, 1.155, 5.111], [3.806, 6.059, 12.023], [1.339, 7.913, 13.8], [7.09, 8.432, 12.331], [8.201, 5.135, 6.946], [9.337, 1.757, 5.517], [6.716, 5.608, 6.377], [2.114, 2.394, 9.157], [8.079, 3.522, 6.974], [2.84, 0.066, 7.149], [6.01, 0.874, 8.139], [2.323, 5.769, 9.331], [5.057, 2.26, 5.798], [9.622, 5.495, 6.176], [10.144, 3.188, 10.983], [7.162, 1.9, 11.112], [3.342, 8.028, 7.424], [1.396, 0.926, 5.07], [5.08, 5.308, 6.365], [3.617, 10.166, 11.022], [10.208, 7.801, 13.783], [7.493, 1.018, 7.461], [3.416, 1.258, 11.075], [4.485, 4.806, 12.81], [1.676, 6.366, 5.964], [4.545, 6.165, 10.546], [8.357, 7.909, 11.482], [9.977, 2.888, 9.401], [4.261, 6.503, 5.566], [3.496, 9.616, 9.513], [3.49, 9.334, 14.511], [0.707, 5.04, 6.313], [1.173, 5.863, 10.478], [0.707, 1.94, 7.342], [2.159, 6.002, 11.791], [5.08, 1.998, 7.41], [6.06, 2.716, 12.009], [9.242, 4.453, 21.029], [5.672, -0.153, 18.822], [0.314, 10.161, 16.93], [3.99, 1.866, 22.135], [7.49, 1.867, 22.137], [5.757, 4.588, 18.836], [5.739, 5.815, 22.51], [9.5, 8.781, 16.898], [9.223, 7.193, 18.29], [7.781, 9.875, 16.83], [4.067, 2.316, 17.214], [6.107, 10.305, 15.845], [0.486, 8.589, 20.753], [9.243, 3.011, 22.559], [3.99, 8.589, 20.75], [3.273, 2.22, 13.463], [9.064, 1.966, 18.329], [3.994, 5.867, 20.551], [0.576, 4.845, 16.973], [2.267, 4.741, 18.931], [7.484, 8.588, 20.752], [9.235, 9.701, 21.036], [7.488, 5.869, 20.551], [9.236, 0.567, 22.509], [2.263, 7.235, 18.786], [0.396, 6.069, 18.504], [5.738, 9.705, 21.039], [7.495, 3.338, 20.743], [2.239, 3.008, 22.553], [0.486, 0.846, 18.414], [2.238, 2.007, 18.829], [5.623, 3.524, 16.66], [9.275, 4.706, 18.876], [0.491, 5.869, 20.55], [5.743, 4.455, 21.028], [5.739, 0.57, 22.516], [0.487, 7.112, 22.139], [9.226, 9.929, 18.942], [3.989, 7.113, 22.139], [0.663, 2.331, 16.969], [9.234, 8.257, 22.564], [5.92, 8.288, 15.707], [9.528, 3.495, 17.04], [1.026, 7.604, 17.019], [7.473, 5.994, 18.376], [0.489, 1.866, 22.133], [2.238, 5.813, 22.506], [3.993, 3.337, 20.741], [2.238, 0.566, 22.506], [0.486, 0.618, 20.55], [7.494, 4.551, 16.866], [7.597, 0.614, 18.456], [7.485, 7.113, 22.14], [2.241, 9.992, 18.879], [2.324, 3.452, 17.393], [2.238, 9.7, 21.034], [8.15, 5.238, 14.714], [4.19, 6.093, 18.425], [5.858, 7.122, 18.36], [6.546, 1.624, 16.887], [3.998, 4.817, 16.886], [3.304, 7.576, 16.892], [3.996, 0.618, 20.552], [2.238, 8.256, 22.562], [3.775, 0.657, 18.456], [4.09, 10.28, 16.408], [7.486, 0.619, 20.553], [0.491, 3.338, 20.739], [5.736, 8.26, 22.568], [2.242, 4.452, 21.028], [9.239, 5.815, 22.508], [5.741, 3.013, 22.554], [9.098, 3.594, 15.142], [9.653, 6.3, 14.053], [2.757, 2.887, 14.242], [9.593, 8.713, 14.943], [2.223, 7.574, 17.505], [2.245, 3.587, 15.024], [6.567, 7.21, 15.673], [6.272, 10.448, 13.953], [2.534, 9.435, 11.987], [7.75, 7.085, 16.267], [3.164, 10.25, 15.401], [2.246, 0.516, 15.362]]}, "run_times": ["melt and quench of 2 cells with the learned potential PET-MAD, 64 runs (156 atoms): 2,138 to 4,787 s each on 4 vCPUs (AMD EPYC, Intel Xeon).", "r²SCAN relaxation, 121 runs (156 atoms): 128 to 679 s each on 16 vCPUs (AMD EPYC, Intel Xeon).", "HSE06 single point, 3 runs (156 atoms): 426 to 552 s each on 16 vCPUs (AMD EPYC)."]}